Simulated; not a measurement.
{"formula": "AuZnBi", "space_group": "Cmcm", "property": "relaxed structure and formation energy", "method": {"name": "r²SCAN+rVV10", "program": "dft", "known_error": "On layered crystals in our tests, it missed measured formation enthalpies by 0.08 eV per atom and volumes by 1.9% on average. Its competing phases and elements may have used any of our builds. Put on one zero, their energies agreed within 0.13 meV per atom in nine of ten, but about one magnetic run in fifty ended in another state."}, "notes": ["The values with spin–orbit coupling rest on a further run, with no atom moved. All the others leave it out.", "The hull is built from a list of measured and predicted phases of these elements, in the same method. Most of those were relaxed by a learned potential and then loosely by DFT, which in a few left the potential's cell as it was.", "In our tests the cohesive energies of 22 transition metals missed by 0.4 eV per atom on average, and a compound carries its elements' errors in proportion.", "Without spin–orbit coupling, which lowers free atoms of Tl, Pb, Bi and Po, the cohesive energy is too high.", "The states at the Fermi level are averaged over about 0.1 eV.", "The formation energy is relative to fcc Au, hcp Zn and rhombohedral Bi.", "Our list of phases has no other structure of this formula, so none was compared."], "structure": {"cell": {"a": 3.386, "b": 19.051, "c": 4.106}, "sites": [["Au", "4c", 0, 0.0512, 0.25], ["Zn", "4c", 0, 0.4332, 0.25], ["Bi", "4c", 0, 0.6797, 0.25]], "relaxed_in": "r²SCAN+rVV10", "before_relaxation": {"source": "a calculated one from the Alexandria database", "space_group": "Cmcm", "cell": {"a": 3.475, "b": 18.729, "c": 4.208}, "sites": [["Au", "4c", 0, 0.0539, 0.25], ["Zn", "4c", 0, 0.4328, 0.25], ["Bi", "4c", 0, 0.686, 0.25]]}}, "values": {"formation_energy_eV_per_atom": -0.042, "energy_above_hull_meV_per_atom": 111, "cohesive_energy_eV_per_atom": 2.72, "band_gap_eV": 0.0, "states_at_fermi_level_per_eV_per_atom": 0.28, "unenhanced_sommerfeld_coefficient_mJ_per_K2_per_mol_of_atoms": 0.66, "density_g_per_cm3": 11.82, "volume_Å3_per_atom": 22.07, "magnetic_order": "none", "formation_energy_with_spin_orbit_eV_per_atom": -0.043, "band_gap_with_spin_orbit_eV": 0.0, "states_at_fermi_level_with_spin_orbit_per_eV_per_atom": 0.29, "dimensions_of_bonding": 2, "is_polar": false, "nearest_neighbours_Å": {"Au–Zn": 2.68, "Zn–Bi": 2.97}, "neighbours": {"Au": "6 Zn (4 at 2.68 and 2 at 2.81 Å), 2 Au at 2.83 Å and 2 Bi at 2.98 Å", "Zn": "6 Au (4 at 2.68 and 2 at 2.81 Å) and 2 Bi at 2.97 Å", "Bi": "2 Zn at 2.97 Å, 2 Au at 2.98 Å and 2 Bi at 3.39 Å"}, "shortest_distances_of_other_pairs_Å": {"Zn–Zn": 3.27}, "lowest_mixture_of_other_formulas": [{"formula": "AuZn", "space_group": "P2_13", "share_of_atoms": 0.667, "formation_energy_eV_per_atom": -0.229, "structure_is_by_analogy": true}, {"formula": "Bi", "share_of_atoms": 0.333}], "energy_above_that_mixture_meV_per_atom": 111}, "notes_on_the_results": {"notes": ["DFT reaches this structure both by itself and after a learned potential has taken the relaxation's first steps. No distortion of lower symmetry was looked for, except any that an order of spins or orbitals brings, so the crystal may be unstable against one.", "The strongest bonds, judged by their lengths, form layers, and the shortest contact between those is Bi–Bi at 3.78 Å.", "The AuZn in the mixture lies 6 meV per atom below a measured form, which is in space group Pm-3m (COD 1510322).", "No lower state came from starting with parallel spins."]}, "run_times": {"relaxation_and_ground_state": ["The learned potential PET-MAD, first guess at the structure, which DFT may not use (6 atoms): 10 s on 4 vCPUs (Intel Xeon).", "r²SCAN+rVV10 single point, 5 runs (6 atoms): from 9 s (60 k-points, spin-polarised) to 19 s (336 k-points, spin-polarised, light settings) on 4 vCPUs (Intel Xeon), summing to 69 s.", "r²SCAN+rVV10 relaxation, 3 runs (6 atoms): from 11 s (384 k-points, 7 steps) to 19 s (320 k-points, 11 steps) on 16 vCPUs (Intel Xeon), summing to 47 s.", "r²SCAN+rVV10 relaxation, 2 runs (6 atoms, 189 k-points): 12 s (3 steps) and 14 s (4 steps) on 4 vCPUs (Intel Xeon).", "r²SCAN+rVV10 single point with band energies (6 atoms, 384 k-points, bands at 292 k-points): 8 s on 16 vCPUs (Intel Xeon).", "r²SCAN+rVV10 single point with density of states (6 atoms, 189 k-points, 1,512-point k-mesh for the density of states): 6 s on 16 vCPUs (Intel Xeon).", "r²SCAN+rVV10+SOC single point with density of states (6 atoms, 189 k-points, 1,512-point k-mesh for the density of states): 22 s on 16 vCPUs (Intel Xeon).", "Together these used 29 vCPU-minutes."]}}